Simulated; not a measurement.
{"formula": "FeNiPd4", "space_group": "C2/m", "property": "band gap", "method": {"name": "HSE06, without phonons or spin–orbit coupling", "program": "dft", "known_error": "In our tests HSE06 closed several narrow gaps, of up to 0.3 eV, and an optical one of 0.75 eV. A zero can also be false where the real crystal has a lower symmetry."}, "notes": ["The remaining notes are on the crystal's structure and ground state.", "r²SCAN puts the magnetic metals Cr, Fe and Co too low in energy beside many of their compounds, so one that has been made can seem unstable, most of all where that element is among its competing phases.", "r²SCAN can give a metal moments that are too large, or that the real one lacks, and can choose the wrong order."], "caution": "The crystal's structure or ground state is in some doubt; see the notes after the results.", "values": {"band_gap_eV": 0.0}, "structure": {"cell": {"a": 13.727, "b": 2.728, "c": 4.759, "beta": 109.88}, "sites": [["Fe", "2a", 0, 0, 0], ["Ni", "2d", 0, 0.5, 0.5], ["Pd", "4i", 0.1591, 0, 0.8276], ["Pd", "4i", 0.3411, 0, 0.6712]], "relaxed_in": "r²SCAN", "starting_structure": "a calculated one from the Alexandria database"}, "ground_state": {"method": "r²SCAN", "program": "dft", "energy_above_hull_meV_per_atom": 60, "band_gap_eV": 0.0, "magnetic_order": "ferromagnetic", "kind_of_order_is_decided_in_this_method": false}, "notes_on_the_results": {"notes": ["Neither spin has a gap at the Fermi level in HSE06.", "The remaining notes are on the crystal's structure and ground state.", "The crystal lies 60 meV per atom above another structure of this formula, one built by analogy with a form of NiPd₄Al, in space group Cmmm.", "The magnetic order is undecided, since the lowest states are too close to rank with confidence."]}, "run_times": {"this_property": ["HSE06 single point with band energies (6 atoms, 200 k-points, bands at 14 k-points, spin-polarised): 20 min on 16 vCPUs (Intel Xeon).", "HSE06 single point (6 atoms, 200 k-points, spin-polarised): 3.4 min on 16 vCPUs (AMD EPYC).", "Together these used 6.3 vCPU-hours."]}}